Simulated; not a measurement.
{"formula": "NaCrTiO4", "space_group": "Imma", "property": "relaxed structure and formation energy", "method": {"name": "r²SCAN+U (U = 1 eV on Cr and 1.4 eV on Ti)", "program": "dft", "known_error": "On oxides and halides with a U in our tests, it missed measured formation enthalpies by 0.03 eV per atom and volumes by 1% on average. Its competing phases and elements may have used any of our builds. Put on one zero, their energies agreed within 0.13 meV per atom in nine of ten, but about one magnetic run in fifty ended in another state."}, "notes": ["A learned potential took the relaxation's first steps, and DFT finished it. No distortion of lower symmetry was looked for, except any that an order of spins or orbitals brings, so the crystal may be unstable against one.", "The hull is built from a list of measured and predicted phases of these elements, in the same method. Most of those were relaxed by a learned potential and then loosely by DFT, which in a few left the potential's cell as it was.", "The energies of the metals with a U, and of O₂, F₂ and Cl₂, each have a shift that is fitted to measured formation enthalpies.", "A label such as O1 counts that element's sites, in the structure's order.", "The formation energy is relative to bcc Na, Cr's fitted energy, Ti's fitted energy and O₂'s fitted energy.", "Our list of phases has no other structure of this formula, so none was compared.", "Its gap is called direct or indirect in the zone of the magnetic cell, which is twice as large as the crystal's primitive cell and folds its bands.", "In our tests on oxides, the gap in r²SCAN with a U missed measured ones by 0.5 eV on average, and was about as often too wide as too narrow.", "r²SCAN+U can choose the wrong magnetic order, or give one to a crystal that really has none."], "structure": {"cell": {"a": 6.062, "b": 6.145, "c": 8.52}, "sites": [["Na", "4e", 0, 0.25, 0.6255], ["Cr", "4a", 0, 0, 0], ["Ti", "4c", 0.25, 0.25, 0.25], ["O", "8h", 0, 0.0409, 0.2365], ["O", "8i", 0.2127, 0.25, 0.0217]], "relaxed_in": "r²SCAN+U (U = 1 eV on Cr and 1.4 eV on Ti)", "before_relaxation": {"source": "a calculated one from the Alexandria database", "space_group": "Imma", "cell": {"a": 6.102, "b": 6.253, "c": 8.644}, "sites": [["Na", "4e", 0, 0.25, 0.6263], ["Cr", "4a", 0, 0, 0], ["Ti", "4c", 0.25, 0.25, 0.25], ["O", "8h", 0, 0.0418, 0.2372], ["O", "8i", 0.2142, 0.25, 0.0233]]}}, "values": {"formation_energy_eV_per_atom": -2.674, "energy_above_hull_meV_per_atom": 47, "band_gap_eV": 2.13, "gap_is_direct": false, "least_direct_gap_eV": 2.19, "density_g_per_cm3": 3.91, "volume_Å3_per_atom": 11.33, "magnetic_order": "antiferromagnetic", "kind_of_order_is_decided_in_this_method": true, "net_moment_μB_per_formula_unit": 0.0, "dimensions_of_bonding": 3, "is_polar": false, "nearest_neighbours_Å": {"Ti–O": 1.96, "Cr–O": 2.01, "Na–O": 2.14}, "neighbours": {"Na": "4 O (2 at 2.14 and 2 at 2.15 Å) [NaO₄ tetrahedron]", "Cr": "6 O (4 at 2.01 and 2 at 2.03 Å) [CrO₆ octahedron, angles 79 to 101°]", "Ti": "6 O (2 at 1.96 and 4 at 1.99 Å) [TiO₆ octahedron, angles 80 to 100°]", "O1": "2 Ti at 1.99 Å, 1 Cr at 2.03 Å and 1 Na at 2.14 Å", "O2": "1 Ti at 1.96 Å, 2 Cr at 2.01 Å and 1 Na at 2.15 Å"}, "shortest_distances_of_other_pairs_Å": {"Ti–Ti": 3.03, "Cr–Ti": 3.03, "Cr–Cr": 3.07, "Na–Ti": 3.54, "Na–Cr": 3.54, "Na–Na": 3.7}, "lowest_mixture_of_other_formulas": [{"formula": "Na4Ti5O12", "space_group": "P-3", "share_of_atoms": 0.6, "formation_energy_eV_per_atom": -2.972, "structure_is_from": "the Materials Project"}, {"formula": "Cr2O3", "space_group": "R-3c", "share_of_atoms": 0.286, "formation_energy_eV_per_atom": -2.375, "structure_is_from": "the Materials Project"}, {"formula": "NaCrO2", "space_group": "R-3m", "share_of_atoms": 0.114, "formation_energy_eV_per_atom": -2.273, "structure_is_from": "the Materials Project"}], "energy_above_that_mixture_meV_per_atom": 47}, "notes_on_the_results": {"notes": ["Through its 4 O, Na shares corners with 6 Cr and 6 Ti. Through its 6 O, Cr shares edges with 2 Cr and 4 Ti, and corners with 6 Na. Through its 6 O, Ti shares edges with 4 Cr and 2 Ti, and corners with 6 Na.", "Occupations of the d shells' natural orbitals, out of 1 for each spin, with U = 1 eV on Cr and 1.4 eV on Ti: Cr, majority 0.98 × 3, 0.32, 0.31 and minority 0.24, 0.23, 0.10, 0.08 × 2; Ti, 0.31, 0.30, 0.17, 0.15, 0.14 in both spins."]}, "run_times": {"relaxation_and_ground_state": ["The learned potential PET-OMat, first guess at the structure, which DFT may not use (14 atoms): 8 s on 4 vCPUs (Intel Xeon).", "r²SCAN+U single point, 7 runs (spin-polarised): from 10 s (14 atoms, 4×4×4 k-mesh, light settings) to 33 s (14 atoms, 6×6×6 k-mesh) on 4 vCPUs (Intel Xeon), summing to 2.2 min.", "r²SCAN+U single point, 6 runs (28 atoms, spin-polarised): from 8 s (32 k-points, light settings) to 31 s (108 k-points) on 16 vCPUs, summing to 93 s.", "r²SCAN+U relaxation, 2 runs (spin-polarised): 12 s (14 atoms, 4×4×4 k-mesh, 5 steps) and 18 s (28 atoms, 32 k-points, 4 steps) on 16 vCPUs (Intel Xeon).", "r²SCAN+U single point (14 atoms, 4×4×4 k-mesh, light settings): 9 s on 4 vCPUs (Intel Xeon).", "r²SCAN+U single point with band energies, 2 runs (28 atoms, 108 k-points, spin-polarised): 30 s (bands at 18 k-points) and 42 s (bands at 73 k-points) on 16 vCPUs.", "Together these used 62 vCPU-minutes."]}}